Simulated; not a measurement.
{"formula": "Co3Al2Si3O12", "space_group": "Ia-3d", "property": "relaxed structure and ground state", "method": {"name": "HSEsol", "program": "dft", "in_general": "The crystal is relaxed with density functional theory in a plane-wave PAW code, using HSEsol, a hybrid of PBEsol with a quarter of exact exchange at short range, with spin. DFT starts from a learned potential's guess (PET-MAD or PET-OMat) where that lies near the starting structure, and from the starting structure too where the guess goes far. A few collinear magnetic orders are tried wherever a moment survives, and the relaxation keeps the starting symmetry unless such an order lowers it. All this is at 0 K, for perfectly ordered crystals, without zero-point energy, spin–orbit coupling, a Hubbard U or long-range dispersion forces. Here r²SCAN relaxes each crystal first and searches its magnetic orders. HSEsol then relaxes it again on a coarser k-mesh, and its energy is corrected to the usual mesh by the change that r²SCAN shows between the two. In HSE06, where we tested it, that leaves an error of about 2 meV per atom in an insulator, and up to 20 in a metal. Where both functionals give a crystal no moments and a gap of over 0.15 eV, and r²SCAN shows that the coarser mesh displaces its structure, that is corrected in the same way.", "caveats": ["The hcp Co that was compared keeps the crystal's symmetry. In our tests in HSE06, a state of its d orbitals with lower symmetry lay up to 0.11 eV per atom below that, though still above fcc Co.", "HSEsol keeps HSE06's screening length, which HSE06's authors chose partly by its agreement with 13 solids' measured band gaps, and this crystal may have been among them."]}, "notes": ["The hcp Co that was compared keeps the crystal's symmetry. In our tests in HSE06, a state of its d orbitals with lower symmetry lay up to 0.11 eV per atom below that, though still above fcc Co."], "structure": {"cell": {"a": 11.356}, "sites": [["Co", "24c", 0.125, 0, 0.25], ["Al", "16a", 0, 0, 0], ["Si", "24d", 0.375, 0, 0.25], ["O", "96h", 0.0335, 0.0524, 0.6529]], "relaxed_in": "HSEsol", "starting_structure": "a measured one from the Crystallography Open Database", "before_relaxation": {"space_group": "Ia-3d", "cell": {"a": 11.46}, "sites": [["Co", "24c", 0.125, 0, 0.25], ["Al", "16a", 0, 0, 0], ["Si", "24d", 0.375, 0, 0.25], ["O", "96h", 0.0336, 0.0512, 0.6529]]}}, "values": {"volume_Å3_per_atom": 9.15, "density_g_per_cm3": 4.6, "formation_energy_eV_per_atom": -2.606, "band_gap_eV": 4.85, "least_direct_gap_eV": 4.85, "magnetic_order": "antiferromagnetic", "net_spin_moment_μB_per_formula_unit": 0.0, "largest_atomic_spin_moment_μB": 2.68}, "measured": ["Measured at an unlisted temperature: a = 11.460 Å (Ross et al., American Mineralogist 81, 61, 1996; COD 9001715). The relaxed volume is 2.7% smaller. In the measured cell, the relaxed fractional coordinates put every atom within 0.02 Å of its measured place."], "notes_on_the_results": {"notes": ["Relaxed Co₃Al₂Si₃O₁₂: space group Ia-3d, 80 atoms in the primitive cell, 9.15 Å³ per atom, 4.60 g/cm³", "Neighbours: Co has 8 O (4 at 2.19 and 4 at 2.30 Å). Al has 6 O at 1.87 Å [AlO₆ octahedron]. Si has 4 O at 1.63 Å [SiO₄ tetrahedron, angles 101 to 114°]. O has 1 Si at 1.63 Å, 1 Al at 1.87 Å (Si–O–Al 130°) and 2 Co at 2.19 and 2.30 Å. The shortest Co–Si distance is 2.84 Å, Co–Al 3.17 Å, Al–Si 3.17 Å, Co–Co 3.48 Å and Si–Si 3.48 Å.", "Formation energy: −2.606 eV per atom, from ferromagnetic fcc Co (space group Fm-3m; HSEsol puts this form 172 meV per atom lower than hcp Co), fcc Al (space group Fm-3m), Si (space group Fd-3m) and O₂ molecules.", "Magnetism: antiferromagnetic, with no net moment. Spins are parallel out to 3.48 Å, and opposed in all of the Co–Co pairs at 5.31 Å and in all at 5.68 Å. The moments within atomic spheres, whose radii are about 0.4 of each atom's shortest bond and so grow with it, are Co ±2.68, O ±0.05 μB. r²SCAN searched the magnetic orders from 21 collinear starts, and its best with opposed spins was then relaxed in HSEsol, as were parallel spins. In HSEsol it lies 1.3 meV per Co below them. In r²SCAN itself, the best order with opposed spins lies 2.4 meV per Co below parallel spins.", "r²SCAN had relaxed the crystal to 9.35 Å³ per atom.", "Band gap (HSEsol): 4.85 eV, direct, at H. The conduction bands are as low at N, to within 0.01 eV. On this structure r²SCAN's gap is 2.31 eV, and direct."]}, "run_times": {"this_calculation": ["The learned potential PET-OMat, first guess at the structure, which DFT may not use (80 atoms): 12 s on 4 vCPUs (Intel Xeon).", "r²SCAN single point, 24 runs (80 atoms, spin-polarised): from 8 s (2×2×2 k-mesh, light settings) to 1.7 min (4×4×4 k-mesh) on 16 vCPUs, summing to 9.8 min.", "r²SCAN single point, 5 runs (80 atoms, 2×2×2 k-mesh): from 14 s (light settings) to 33 s (spin-polarised) on 4 vCPUs, summing to 2.0 min.", "r²SCAN relaxation (80 atoms, 3×3×3 k-mesh, spin-polarised, 6 steps): 28 s on 16 vCPUs (AMD EPYC).", "HSEsol single point, 4 runs (80 atoms, 2×2×2 k-mesh, spin-polarised): 5.1 to 5.8 min each on 32 vCPUs (AMD EPYC), summing to 22 min.", "HSEsol single point (80 atoms, 2×2×2 k-mesh, spin-polarised): 7.6 min on 16 vCPUs (Intel Xeon).", "PBEsol+U single point, 4 runs (80 atoms, 2×2×2 k-mesh, spin-polarised): 24 to 35 s each on 4 vCPUs, summing to 2.1 min.", "PBEsol+U search for the lowest filling of the orbitals, 2 runs (80 atoms, 2×2×2 k-mesh, spin-polarised, light settings): 92 s to 2.1 min each on 16 vCPUs (Intel Xeon).", "HSEsol relaxation, 2 runs (80 atoms, 2×2×2 k-mesh, spin-polarised, 5 steps): 13 to 17 min each on 32 vCPUs (AMD EPYC).", "r²SCAN single point with band energies, 3 runs (80 atoms, 4×4×4 k-mesh, spin-polarised): from 89 s (bands at 11 k-points) to 2.4 min (bands at 22 k-points) on 16 vCPUs (Intel Xeon), summing to 6.2 min.", "Together these used 35 vCPU-hours."]}}